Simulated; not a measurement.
{"formula": "Tm4Si2O7S3", "space_group": "I4_1/amd", "property": "relaxed structure and formation energy", "method": {"name": "r²SCAN", "program": "our DFT code", "known_error": "On compounds of trivalent lanthanides with 4f in the core in our tests, it missed measured volumes by 1.5% and five formation enthalpies by 0.1 eV per atom on average. Its competing phases and elements may have used any of our builds. Put on one zero, their energies agreed within 0.13 meV per atom in nine of ten, but about one magnetic run in fifty ended in another state."}, "notes": ["A learned potential took the relaxation's first steps, and DFT finished it. No distortion of lower symmetry was looked for, except any that an order of spins or orbitals brings, so the crystal may be unstable against one.", "The hull is built from a list of measured and predicted phases of these elements, in the same method. Most of those were relaxed by a learned potential and then loosely by DFT, which in a few left the potential's cell as it was.", "A label such as Tm1 counts that element's sites, in the structure's order.", "Our list of phases has no other structure of this formula, so none was compared.", "Tm is calculated as trivalent, with its 4f electrons held in the core, so their moment and levels are left out. Its PAW file is pslibrary's, regenerated with an added f projector that was set by agreement with VASP.", "Holding 4f in the core leaves false steps in formation energy from one lanthanide to the next. In our tests against measurement, and relative to La₂O₃, the sesquioxides in plain r²SCAN are bound too weakly by 0.4 eV for each Pr, 0.25 for Nd and 0.1 for Sm, and too strongly by up to 0.1 for Tb to Er and 0.2 for Tm. Gd's and Lu's, with 4f in the valence, are 0.15 and 0.2 too weak on that scale. The steps are smaller in alloys. The energy above the hull mostly cancels these steps. A frozen 4f shell overstates the lanthanides' contraction. In our r²SCAN tests against measured cells, insulators' volumes were typically 2% too large with Pr or Nd and 1 to 2% too small with Dy to Tm, against 0.5% too large with Y, La or Lu. Tm's empty 4f level may really lie below the conduction band, and narrow the gap.", "The gap in r²SCAN is usually too narrow, unless a real 4f level lies inside it."], "values": {"formation_energy_eV_per_atom": -3.185, "energy_above_hull_meV_per_atom": 16, "band_gap_eV": 3.1, "gap_is_direct": true, "least_direct_gap_eV": 3.1, "density_g_per_cm3": 7.01, "volume_Å3_per_atom": 13.91, "magnetic_order_without_4f_moments": "none", "dimensions_of_bonding": 3, "is_polar": false, "nearest_neighbours_Å": {"Si–O": 1.62, "Tm–O": 2.23, "Tm–S": 2.73}, "neighbours": {"Tm1": "6 O (2 at 2.32, 2 at 2.35 and 2 at 2.49 Å) and 3 S (1 at 2.81 and 2 at 2.83 Å)", "Tm2": "3 O (1 at 2.23 and 2 at 2.38 Å) and 5 S (2 at 2.73, 1 at 2.76 and 2 at 3.29 Å) [1 more O at 3.14 Å]", "Si": "4 O (3 at 1.62 and 1 at 1.64 Å) [SiO₄ tetrahedron, angles 102 to 125°]", "O1": "2 Si at 1.62 Å (127° apart)", "O2 and O3": "1 Si at 1.62 to 1.64 Å and 3 Tm at 2.23 to 2.49 Å", "S1": "4 Tm at 2.81 Å", "S2": "4 Tm at 2.76 Å", "S3": "6 Tm (2 at 2.73, 2 at 2.83 and 2 at 3.29 Å)"}, "shortest_distances_of_other_pairs_Å": {"Si–Si": 2.89, "Tm–Si": 3.09, "Tm–Tm": 3.65}, "lowest_mixture_of_other_formulas": [{"formula": "Tm2Si2O7", "space_group": "C2/m", "share_of_atoms": 0.688, "formation_energy_eV_per_atom": -3.562, "structure_is_from": "the Materials Project"}, {"formula": "Tm2S3", "space_group": "Ia-3", "share_of_atoms": 0.312, "formation_energy_eV_per_atom": -2.407, "structure_is_from": "the Materials Project"}], "energy_above_that_mixture_meV_per_atom": 16}, "measured": ["Measured at an unlisted temperature: a = 11.581 Å and c = 13.412 Å (Zeitschrift für Naturforschung B 57, 1427, 2002; COD 7222527). The relaxed volume is 1.0% smaller. In the measured cell, the relaxed fractional coordinates put every atom within 0.06 Å of its measured place.", "Measured: density 6.942 g/cm³ (calculated from X-ray cell).", "Measured: volume 14.05 Å³/atom (diffraction)."], "structure": {"origin_choice": 2, "cell": {"a": 11.528, "c": 13.398}, "sites": [["Tm", "16g", 0.1725, 0.4225, 0.875], ["Tm", "16h", 0, 0.0137, 0.34], ["Si", "16h", 0, 0.1245, 0.0953], ["O", "8e", 0, 0.25, 0.1494], ["O", "16h", 0, 0.0153, 0.1734], ["O", "32i", 0.1245, 0.1086, 0.0407], ["S", "4a", 0, 0.75, 0.125], ["S", "4b", 0, 0.25, 0.375], ["S", "16f", 0.3545, 0, 0]], "relaxed_in": "r²SCAN", "before_relaxation": {"source": "a measured one from the Crystallography Open Database", "space_group": "I4_1/amd", "origin_choice": 2, "cell": {"a": 11.581, "c": 13.412}, "sites": [["Tm", "16g", 0.1757, 0.4257, 0.875], ["Tm", "16h", 0, 0.0155, 0.3397], ["Si", "16h", 0, 0.1253, 0.0946], ["O", "8e", 0, 0.25, 0.1484], ["O", "16h", 0, 0.0162, 0.1711], ["O", "32i", 0.1231, 0.1116, 0.0386], ["S", "4a", 0, 0.75, 0.125], ["S", "4b", 0, 0.25, 0.375], ["S", "16f", 0.3543, 0, 0]]}}, "notes_on_the_results": {"notes": ["Through its 6 O and 3 S, Tm1 shares faces with 6 Tm, edges with 2 Tm and 2 Si, and corners with 3 Tm and 2 Si. Through its 3 O and 5 S, Tm2 shares faces with 6 Tm, an edge with 1 Tm, and corners with 9 Tm and 3 Si. Through its 4 O, Si shares edges with 2 Tm, and corners with 5 Tm and 1 Si (Si–O–Si 127°).", "The formation energy is relative to hcp Tm (taken without spin, though weak 5d moments would lower that metal by about 25 meV per atom in r²SCAN with 4f frozen), diamond Si, O₂ molecules and orthorhombic S₈.", "The relaxed crystal is itself among the listed phases, one from the Materials Project, and the Materials Project or the COD lists a sample in its space group.", "No moments survive from a start with parallel spins.", "The band gap is direct, at Γ."]}, "run_times": {"relaxation_and_ground_state": ["The learned potential PET-OMat, first guess at the structure, which DFT may not use (64 atoms): 11 s on 4 vCPUs (AMD EPYC).", "Our DFT code, r²SCAN single point, 2 runs (64 atoms): 48 s (75 k-points) and 49 s (16 k-points, spin-polarised) on 4 vCPUs.", "Our DFT code, r²SCAN relaxation (64 atoms, 16 k-points, 5 steps): 26 s on 16 vCPUs (AMD EPYC).", "Our DFT code, r²SCAN single point with band energies, 2 runs (64 atoms, 16 k-points): 13 s (bands at 3 k-points) and 43 s (bands at 32 k-points) on 16 vCPUs (AMD EPYC).", "Together these used 29 vCPU-minutes."]}}